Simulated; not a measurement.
{"formula": "LaNi2GaGe", "space_group": "P4/nmm", "property": "optical response and colour of a metal", "method": {"name": "r²SCAN", "program": "dft", "known_error": "In our tests on 21 metals, its reflectance near 633 nm missed the measured one by 4 percentage points in the median, but by 19 to 28 in copper, TiN and AuAl₂, and in an earlier test by 38 in VN."}, "notes": ["The spectrum is that of independent particles, without local fields or spin–orbit coupling. The free electrons' damping isn't calculated, but taken as 0.1 eV. The transitions between bands are smeared by 0.1 eV, and their lifetimes, which would smooth peaks and dips, are left out.", "A reflectance is a flat surface's at normal incidence, and the colour is that of its mirror reflection in daylight. They and ε are means over polarisations. The film is free-standing and has that mean ε, and the sunlight is AM1.5G. The sphere is far smaller than the wavelength, and a value for a range is a mean over photon energy.", "r²SCAN misplaces the f levels of La, so the transitions from or to them are unreliable.", "The lowest plasmon is taken as the first energy at which ε₁ rises through zero with an ε₂ under 2, or under 5 if that zero is sharp. The strongest peak of energy loss can lie far higher. Over 8 eV ε₁ often grazes zero, so the plasmon can be many eV wide, and another zero could have counted. Its energy hasn't been tested against measurement."], "values": {"unscreened_plasma_energy_of_free_electrons_eV": 4.38, "least_unscreened_plasma_energy_over_polarisations_eV": 3.51, "polarisation_of_plasmon_and_onset": "across c", "lowest_plasmon_eV": 14.45, "interband_onset_eV": null, "reflectance_percent": {"450 nm": 41, "550 nm": 50, "633 nm": 56, "650 nm": 57}, "permittivity_at_633_nm": {"ε1": -4.6, "ε2": 14}, "interband_ε2": {"0.5 eV": 80, "0.75 eV": 33, "1 eV": 20, "1.25 eV": 16, "1.5 eV": 16, "2 eV": 14, "3 eV": 9.9, "5 eV": 8.3}, "plasmonic_quality_−ε1/ε2_at_633_nm": 0.32, "colour_CIELAB": {"L*": 76, "a*": 2, "b*": 9, "C*": 9}, "sunlight_absorbed_by_an_opaque_piece_percent": 41, "daylight_through_a_10_nm_film_percent": 35, "width_of_hyperbolic_range_eV": 0.0, "absorption_of_a_small_sphere_in_water_um2_per_um3": {"400 to 700 nm": 22, "700 to 1350 nm": 7.0}, "mean_interband_ε2_from_800_to_2500_nm": 28}, "structure": {"origin_choice": 2, "cell": {"a": 4.185, "c": 9.808}, "sites": [["La", "2c", 0.25, 0.25, 0.2465], ["Ni", "2a", 0.75, 0.25, 0], ["Ni", "2c", 0.25, 0.25, 0.632], ["Ga", "2b", 0.75, 0.25, 0.5], ["Ge", "2c", 0.25, 0.25, 0.8773]], "relaxed_in": "r²SCAN", "starting_structure": "a guess, made by putting other elements into another crystal's structure, and relaxing or resizing it with learned potentials"}, "ground_state": {"method": "r²SCAN", "program": "dft", "energy_above_hull_meV_per_atom": 0, "magnetic_order": "none"}, "notes_on_the_results": {"notes": ["The free electrons' plasma energy is 4.38 eV (4.8 across c and 3.5 along c). The plasmon is given for light polarised across c, where the crystal conducts best. That polarisation's ε₁ first rises through zero at 3.34 eV, but with an ε₂ of 8.3 that is too damped to count as a plasmon. The lowest zero that is sharp, or has little loss, is the plasmon at 14.45 eV.", "Up to 8 eV, the mean ε₂ of the transitions between bands has local peaks of 10 at 4.6 eV and 8.6 at 6.8 eV. For light polarised across c, the ε₂ of the transitions between bands is already over 1 at 0.3 eV, the lowest energy that is looked at, so no onset is given. A clear window, in which it stays under 1 just above the plasmon, is looked for only where the plasmon lies under 5 eV.", "At 633 nm, depending on the polarisation, it reflects 57% across c and 54% along c, a contrast of 2 points by the unrounded values.", "The absorption of a small sphere of it in water has no strong, clear peak between 0.5 and 5 eV, but rises to 57 μm² per μm³ by 5 eV. The sphere's plasmon needs ε₁ near −3.5 and a small ε₂.", "From 2.28 eV to 3.34 eV, ε₁ is negative for one polarisation and positive for another, and that is the widest of several such stretches. But to count as hyperbolic it has to be larger in size than ε₂ in both, and no such range is 0.05 eV wide. Within that stretch it comes nearest at 2.52 eV, where ε is −2.8 + 11i across c and 2.3 + 8.1i along c."]}, "run_times": {"this_property": ["r²SCAN single point with independent-particle optics (10 atoms, 384 k-points, 192-point k-mesh for the optics, 174 bands, k·p interpolation between the k-points): 2.5 min on 4 vCPUs (AMD EPYC)."]}}